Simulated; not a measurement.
{"material": "Ni₃Al on AlGaN₂(10-10)", "family": "contacts to nitride semiconductors", "design": {"semiconductor": "AlGaN2", "face": "(10-10)", "contact": "Ni3Al"}, "name": "Ni₃Al on AlGaN₂(10-10)", "semiconductor": "AlGaN2", "semiconductor_face": "(10-10)", "contact": "Ni3Al", "contact_structure": "Cu₃Au type", "contact_space_group": "Pm-3m", "spin": "collinear, started from parallel moments", "terminating_element": null, "segregated_element": null, "method": "Periodic cells of alternating semiconductor and contact, each with two interfaces and its own orientation of the contact, which takes the strain. The learned potential PET-MAD chose each cell's endings and arrangement. Our DFT code then relaxed all but the semiconductor's middle in r²SCAN (PAW, 480 eV). A barrier joins r²SCAN's Fermi level to the bulk's HSE06 band edges through the electrostatic potential in that middle, with spin–orbit coupling in the valence edge. It is the named face's, and the interface energy is the mean of that face's and the opposite one's. The interface energy is against the bulk semiconductor and the strained contact, whose strain energy is r²SCAN's, at the chemical potentials given, which are in the middle of any range that is left free, and against the pure element for any added atoms. What any stress in that crystal adds to their difference is taken out. The comparison with measurements doesn't test that strain energy. The interface energy with no reservoir has each cell at the potentials that favour it least, of those that the two crystals allow with the difference between the two mixed elements held as given. A relaxation has settled once its forces are under 0.12 eV/Å and the next step promises under 0.03 eV, or once they are under 0.35 eV/Å and two steps have gained under 0.03 eV.", "check_against_measurements": {"summary": "This method failed its comparison with measurements on such contacts. Against published electron barriers of 13 contacts on GaN and AlN, it was 1.16 eV off (root mean square), though studies of n-type and p-type layers differ by more than that among themselves. Within one study, the difference between two contacts was 1.00 eV off, which is worse than the 0.42 eV of predicting none. AlGaN₂, BN, most compounds and interface energies are unchecked. That comparison came before the search was made to favour stoichiometric faces, and a rerun of most of its cases was still worse than predicting none. The calculated gaps of GaN and AlN are 3.15 and 5.61 eV, against a measured 3.43 (Liu et al., MRS Proceedings) and 6.02 (Physical Review B 82, 075208, 2010). So these values are this method's, and aren't known to be a real contact's.", "properties": {}}, "notes": ["with one cell, the barrier is that of the arrangement found, and another search could give a different one", "this face is nonpolar, but the ordered crystal's two sides differ, so the barrier is one side's, and is rough, as the potential's slope in the semiconductor's middle is followed in a straight line to the face", "every interface is clean and at 0 K; the search lets the outer 3 to 4 Å of each crystal mix, which for a reactive metal can take up most or all of the contact, as that may be only 11 Å thick", "the search is short and can miss the lowest arrangement, and the barriers have no image lowering or band bending", "the k-mesh is shifted to leave out the zone's centre, so states at a band's very edge aren't sampled; a negative barrier means that the Fermi level lies in the band, and its size is rough", "VASP supplied the band edges' small steps from the k-mesh to the true extrema, and the spin–orbit shift", "the two mixed elements' chemical potentials differ as the energies of formation of AlN and GaN do, or as nearly as the contact allows", "in choosing the cells, any more or less N than a stoichiometric face has was priced at whichever end of the semiconductor's range of chemical potentials favours it least", "AlGaN₂ is an ordered crystal, which stands for the alloy with equal parts"], "electron_barrier_eV": 2.11, "hole_barrier_eV": 2.07, "hse06_band_gap_eV": 4.18, "interface_energy_J_per_m2": 2.34, "interface_energy_with_no_reservoir_J_per_m2": 2.34, "values_are": "means over the cells", "cells_without_a_result": 0, "barrier_standard_error_eV": 0.27, "barrier_standard_error_is": "from the 0.27 eV by which such a contact's cells usually scatter", "chemical_potentials_against_the_elements_eV": {"Al": -1.7, "Ga": 0.0, "N": -1.42, "Ni": 0.0}, "cells": [{"contact_face": "(100)", "contact_strains_percent": [2.2, -5.4], "area_angstrom2": 48.1, "formula": "Al43Ga30N57Ni55", "electron_barrier_eV": 2.11, "hole_barrier_eV": 2.07, "interface_energy_J_per_m2": 2.34, "rough_electron_barrier_at_the_opposite_face_eV": 1.79, "k_mesh": [6, 4, 1], "largest_force_eV_per_angstrom": 0.083, "relaxation_settled": true, "thickest_mixed_layer_angstrom": 0.0, "contact_atoms": 71, "contact_atoms_over_3.6_angstrom_from_the_semiconductors": 49, "structure_from_the_learned_potential": {"lattice_angstrom": [[0.0, 5.098, 0.0], [-9.436, 0.0, 0.0], [1.075, -0.512, 42.154]], "species": ["Ni", "Al", "Al", "Ni", "Al", "Ni", "Al", "Ni", "Ni", "Ni", "Ni", "Ni", "Ni", "Ni", "Ni", "Ga", "N", "N", "Ga", "Ga", "N", "N", "Al", "Al", "Al", "N", "N", "N", "Ga", "Ga", "N", "N", "Ga", "Al", "N", "N", "Al", "Al", "N", "N", "N", "N", "Ga", "Ga", "Ga", "Al", "N", "Al", "N", "Al", "N", "Ga", "N", "Ga", "N", "Ga", "N", "Al", "N", "Al", "N", "Al", "N", "Ga", "N", "Ga", "N", "Ga", "N", "Al", "N", "Al", "N", "Al", "N", "Ga", "N", "Ga", "N", "Ga", "N", "Al", "N", "Al", "N", "Al", "N", "Ga", "N", "Ga", "N", "Ga", "N", "Al", "N", "Al", "N", "Al", "N", "Ga", "N", "Ga", "N", "Ga", "N", "Al", "Al", "Al", "N", "N", "N", "N", "Ga", "Ga", "Ga", "N", "N", "N", "N", "Al", "N", "Al", "Al", "N", "N", "Ga", "Ga", "Ga", "N", "Ni", "Ni", "Ni", "Ni", "Ni", "Ni", "Ni", "Ni", "Ni", "Al", "Ni", "Ni", "Al", "Al", "Al", "Ni", "Ni", "Ni", "Ni", "Ni", "Ni", "Ni", "Ni", "Ni", "Ni", "Ni", "Ni", "Ni", "Al", "Al", "Al", "Al", "Ni", "Ni", "Ni", "Ni", "Ni", "Ni", "Ni", "Ni", "Ni", "Ni", "Ni", "Ni", "Al", "Al", "Al", "Al", "Ni", "Ni", "Ni", "Ni", "Ni", "Ni", "Ni", "Ni"], "cartesian_positions_angstrom": [[-1.016, 5.027, -16.475], [-8.112, 0.268, -16.466], [-1.036, 2.379, -16.386], [-5.754, 5.116, -16.34], [-3.372, 5.005, -16.333], [-3.407, 2.326, -16.262], [-5.853, 2.501, -16.258], [-8.217, 2.904, -16.222], [-2.002, 3.662, -14.725], [-4.544, 3.672, -14.65], [-7.285, 1.418, -14.496], [-6.966, 4.12, -14.457], [-9.24, 4.682, -14.468], [-1.923, 0.922, -14.275], [-4.686, 0.911, -14.199], [-9.257, 2.583, -13.387], [-6.29, 0.409, -13.235], [-0.342, 0.715, -13.181], [-5.983, 2.629, -13.038], [-3.19, 2.658, -13.032], [-3.27, 0.718, -12.99], [-9.421, 3.199, -11.484], [-0.062, 5.096, -11.42], [-6.299, 5.079, -11.351], [-3.166, 5.12, -11.27], [-6.244, 3.186, -11.272], [-3.14, 3.245, -11.242], [-7.9, 0.565, -10.517], [-7.89, 2.527, -10.484], [-1.522, 2.539, -10.46], [-1.571, 0.584, -10.426], [-4.756, 0.579, -10.41], [-4.694, 2.524, -10.339], [-7.877, 5.099, -8.655], [-7.87, 3.2, -8.668], [-1.554, 3.206, -8.641], [-1.567, 5.101, -8.612], [-4.731, 5.101, -8.587], [-4.714, 3.212, -8.569], [-6.316, 0.579, -7.725], [-9.43, 0.58, -7.726], [-3.143, 0.581, -7.715], [-9.429, 2.542, -7.717], [-6.31, 2.542, -7.71], [-3.123, 2.544, -7.702], [-6.296, 0.009, -5.896], [-6.296, 3.212, -5.904], [-3.144, 0.009, -5.891], [-3.14, 3.214, -5.898], [-9.433, 0.009, -5.899], [-9.434, 3.211, -5.91], [-7.864, 2.55, -4.994], [-7.864, 0.584, -4.994], [-4.718, 2.55, -4.994], [-4.718, 0.584, -4.994], [-1.573, 2.55, -4.994], [-1.573, 0.584, -4.994], [-4.718, 0.012, -3.178], [-4.718, 3.217, -3.178], [-1.573, 0.012, -3.178], [-1.573, 3.217, -3.178], [-7.864, 0.012, -3.178], [-7.864, 3.217, -3.178], [-6.291, 2.55, -2.27], [-6.291, 0.584, -2.27], [-3.145, 2.55, -2.27], [-3.145, 0.584, -2.27], [-9.436, 2.55, -2.27], [-9.436, 0.584, -2.27], [-3.145, 0.012, -0.454], [-3.145, 3.217, -0.454], [-9.436, 0.012, -0.454], [-9.436, 3.217, -0.454], [-6.291, 0.012, -0.454], [-6.291, 3.217, -0.454], [-4.718, 2.55, 0.454], [-4.718, 0.584, 0.454], [-1.573, 2.55, 0.454], [-1.573, 0.584, 0.454], [-7.864, 2.55, 0.454], [-7.864, 0.584, 0.454], [-1.573, 0.012, 2.27], [-1.573, 3.217, 2.27], [-7.864, 0.012, 2.27], [-7.864, 3.217, 2.27], [-4.718, 0.012, 2.27], [-4.718, 3.217, 2.27], [-3.145, 2.55, 3.178], [-3.145, 0.584, 3.178], [-9.436, 2.55, 3.178], [-9.436, 0.584, 3.178], [-6.291, 2.55, 3.178], [-6.291, 0.584, 3.178], [-9.436, 0.012, 4.994], [-9.436, 3.217, 4.994], [-6.291, 0.012, 4.994], [-6.291, 3.217, 4.994], [-3.145, 0.012, 4.994], [-3.145, 3.217, 4.994], [-1.572, 2.552, 5.894], [-1.576, 0.588, 5.905], [-7.863, 2.552, 5.894], [-7.861, 0.588, 5.905], [-4.718, 2.551, 5.888], [-4.718, 0.588, 5.904], [-4.717, 5.11, 7.716], [-1.576, 5.112, 7.72], [-7.858, 5.112, 7.72], [-4.718, 3.219, 7.707], [-1.575, 3.218, 7.717], [-7.861, 3.217, 7.718], [-0.0, 0.587, 8.614], [-6.285, 2.546, 8.598], [-3.15, 2.546, 8.597], [0.0, 2.543, 8.607], [-3.157, 0.589, 8.641], [-6.279, 0.589, 8.642], [-3.161, 3.243, 10.416], [-6.274, 3.243, 10.418], [0.001, 5.114, 10.441], [0.0, 3.235, 10.43], [-3.151, 5.117, 10.467], [-6.282, 5.117, 10.468], [-7.865, 0.632, 11.26], [-1.571, 0.632, 11.261], [-7.844, 2.566, 11.305], [-1.592, 2.566, 11.305], [-4.716, 2.585, 11.344], [-4.717, 0.617, 11.423], [-1.195, 0.687, 13.144], [-3.549, 0.762, 13.129], [-8.213, 0.696, 13.147], [-5.857, 0.768, 13.138], [-3.488, 3.298, 13.32], [-5.914, 3.302, 13.329], [-1.136, 3.337, 13.467], [-8.26, 3.345, 13.471], [-4.701, 4.585, 14.998], [-4.7, 1.995, 15.0], [-2.346, 1.968, 15.01], [-7.056, 1.975, 15.015], [-2.36, 4.635, 15.058], [-9.419, 1.99, 15.067], [-7.044, 4.645, 15.063], [-9.421, 4.698, 15.071], [-8.236, 3.326, 16.801], [-5.871, 0.766, 16.835], [-3.525, 3.296, 16.801], [-1.171, 0.779, 16.864], [-1.166, 3.317, 16.8], [-8.234, 0.786, 16.868], [-5.876, 3.305, 16.802], [-3.53, 0.756, 16.833], [-9.421, 4.587, 18.617], [-7.053, 2.062, 18.621], [-4.699, 4.582, 18.614], [-2.35, 2.037, 18.622], [-9.421, 2.057, 18.628], [-7.056, 4.596, 18.618], [-4.7, 2.044, 18.624], [-2.346, 4.569, 18.617], [-8.237, 3.336, 20.406], [-5.874, 0.785, 20.411], [-3.522, 3.302, 20.418], [-1.17, 0.744, 20.409], [-1.168, 3.297, 20.414], [-8.24, 0.779, 20.408], [-5.876, 3.342, 20.411], [-3.52, 0.745, 20.415], [-9.427, 4.583, 22.195], [-7.048, 2.093, 22.186], [-4.695, 4.605, 22.228], [-2.351, 1.974, 22.222], [-9.427, 2.039, 22.179], [-7.052, 4.639, 22.202], [-4.69, 2.066, 22.206], [-2.353, 4.515, 22.23], [-8.232, 3.346, 23.951], [-5.864, 0.895, 23.996], [-3.529, 3.227, 24.08], [-1.172, 0.679, 23.986], [-1.164, 3.2, 24.017], [-8.236, 0.842, 23.952], [-5.88, 3.395, 24.013], [-3.522, 0.709, 24.037]]}, "structure_relaxed_in_r2scan": {"lattice_angstrom": [[0.0, 5.098, 0.0], [-9.436, 0.0, 0.0], [1.061, -0.49, 42.224]], "species": ["Ni", "Al", "Al", "Ni", "Al", "Ni", "Al", "Ni", "Ni", "Ni", "Ni", "Ni", "Ni", "Ni", "Ni", "Ga", "N", "N", "Ga", "Ga", "N", "N", "Al", "Al", "Al", "N", "N", "N", "Ga", "Ga", "N", "N", "Ga", "Al", "N", "N", "Al", "Al", "N", "N", "N", "N", "Ga", "Ga", "Ga", "Al", "N", "Al", "N", "Al", "N", "Ga", "N", "Ga", "N", "Ga", "N", "Al", "N", "Al", "N", "Al", "N", "Ga", "N", "Ga", "N", "Ga", "N", "Al", "N", "Al", "N", "Al", "N", "Ga", "N", "Ga", "N", "Ga", "N", "Al", "N", "Al", "N", "Al", "N", "Ga", "N", "Ga", "N", "Ga", "N", "Al", "N", "Al", "N", "Al", "N", "Ga", "N", "Ga", "N", "Ga", "N", "Al", "Al", "Al", "N", "N", "N", "N", "Ga", "Ga", "Ga", "N", "N", "N", "N", "Al", "N", "Al", "Al", "N", "N", "Ga", "Ga", "Ga", "N", "Ni", "Ni", "Ni", "Ni", "Ni", "Ni", "Ni", "Ni", "Ni", "Al", "Ni", "Ni", "Al", "Al", "Al", "Ni", "Ni", "Ni", "Ni", "Ni", "Ni", "Ni", "Ni", "Ni", "Ni", "Ni", "Ni", "Ni", "Al", "Al", "Al", "Al", "Ni", "Ni", "Ni", "Ni", "Ni", "Ni", "Ni", "Ni", "Ni", "Ni", "Ni", "Ni", "Al", "Al", "Al", "Al", "Ni", "Ni", "Ni", "Ni", "Ni", "Ni", "Ni", "Ni"], "cartesian_positions_angstrom": [[-0.984, 4.948, -16.499], [-8.089, 0.309, -16.488], [-1.033, 2.278, -16.411], [-5.728, 5.121, -16.372], [-3.345, 4.965, -16.362], [-3.422, 2.295, -16.303], [-5.865, 2.514, -16.298], [-8.228, 2.943, -16.243], [-1.972, 3.582, -14.753], [-4.518, 3.645, -14.671], [-7.277, 1.453, -14.514], [-6.945, 4.156, -14.47], [-9.215, 4.703, -14.476], [-1.941, 0.832, -14.253], [-4.68, 0.875, -14.215], [-9.3, 2.592, -13.402], [-6.284, 0.436, -13.233], [-0.354, 0.72, -13.174], [-5.981, 2.642, -13.054], [-3.175, 2.668, -13.032], [-3.285, 0.747, -12.962], [-9.426, 3.215, -11.472], [-0.067, 5.109, -11.42], [-6.301, 5.094, -11.361], [-3.172, 5.134, -11.259], [-6.242, 3.2, -11.278], [-3.14, 3.262, -11.229], [-7.9, 0.576, -10.51], [-7.891, 2.538, -10.496], [-1.521, 2.551, -10.458], [-1.574, 0.598, -10.412], [-4.764, 0.592, -10.393], [-4.695, 2.536, -10.343], [-7.879, 5.105, -8.661], [-7.87, 3.206, -8.67], [-1.555, 3.214, -8.632], [-1.568, 5.108, -8.612], [-4.734, 5.105, -8.587], [-4.716, 3.217, -8.564], [-6.319, 0.583, -7.72], [-9.43, 0.585, -7.721], [-3.146, 0.585, -7.709], [-9.427, 2.547, -7.721], [-6.313, 2.545, -7.714], [-3.124, 2.547, -7.704], [-6.298, 0.009, -5.899], [-6.296, 3.212, -5.904], [-3.144, 0.009, -5.893], [-3.141, 3.214, -5.897], [-9.433, 0.01, -5.902], [-9.434, 3.212, -5.909], [-7.864, 2.55, -4.994], [-7.864, 0.584, -4.994], [-4.718, 2.55, -4.994], [-4.718, 0.584, -4.994], [-1.573, 2.55, -4.994], [-1.573, 0.584, -4.994], [-4.718, 0.012, -3.178], [-4.718, 3.217, -3.178], [-1.573, 0.012, -3.178], [-1.573, 3.217, -3.178], [-7.864, 0.012, -3.178], [-7.864, 3.217, -3.178], [-6.291, 2.55, -2.27], [-6.291, 0.584, -2.27], [-3.145, 2.55, -2.27], [-3.145, 0.584, -2.27], [-9.436, 2.55, -2.27], [-9.436, 0.584, -2.27], [-3.145, 0.012, -0.454], [-3.145, 3.217, -0.454], [-9.436, 0.012, -0.454], [-9.436, 3.217, -0.454], [-6.291, 0.012, -0.454], [-6.291, 3.217, -0.454], [-4.718, 2.55, 0.454], [-4.718, 0.584, 0.454], [-1.573, 2.55, 0.454], [-1.573, 0.584, 0.454], [-7.864, 2.55, 0.454], [-7.864, 0.584, 0.454], [-1.573, 0.012, 2.27], [-1.573, 3.217, 2.27], [-7.864, 0.012, 2.27], [-7.864, 3.217, 2.27], [-4.718, 0.012, 2.27], [-4.718, 3.217, 2.27], [-3.145, 2.55, 3.178], [-3.145, 0.584, 3.178], [-9.436, 2.55, 3.178], [-9.436, 0.584, 3.178], [-6.291, 2.55, 3.178], [-6.291, 0.584, 3.178], [-9.436, 0.012, 4.994], [-9.436, 3.217, 4.994], [-6.291, 0.012, 4.994], [-6.291, 3.217, 4.994], [-3.145, 0.012, 4.994], [-3.145, 3.217, 4.994], [-1.573, 2.55, 5.896], [-1.575, 0.589, 5.898], [-7.863, 2.55, 5.896], [-7.861, 0.589, 5.898], [-4.718, 2.55, 5.891], [-4.718, 0.59, 5.896], [-4.718, 5.111, 7.71], [-1.576, 5.113, 7.715], [-7.859, 5.113, 7.715], [-4.718, 3.219, 7.704], [-1.576, 3.218, 7.712], [-7.859, 3.218, 7.712], [0.0, 0.592, 8.598], [-6.285, 2.547, 8.602], [-3.15, 2.547, 8.602], [0.0, 2.545, 8.606], [-3.156, 0.593, 8.622], [-6.279, 0.593, 8.622], [-3.16, 3.245, 10.413], [-6.274, 3.246, 10.413], [0.001, 5.121, 10.429], [0.0, 3.244, 10.411], [-3.153, 5.124, 10.45], [-6.28, 5.124, 10.452], [-7.862, 0.646, 11.23], [-1.572, 0.645, 11.232], [-7.85, 2.576, 11.313], [-1.585, 2.576, 11.315], [-4.717, 2.584, 11.352], [-4.716, 0.629, 11.379], [-1.214, 0.68, 13.139], [-3.557, 0.771, 13.163], [-8.198, 0.688, 13.14], [-5.854, 0.781, 13.166], [-3.49, 3.291, 13.35], [-5.914, 3.299, 13.355], [-1.151, 3.332, 13.481], [-8.251, 3.338, 13.484], [-4.702, 4.588, 15.03], [-4.702, 2.002, 15.038], [-2.346, 1.974, 15.044], [-7.059, 1.984, 15.048], [-2.352, 4.636, 15.081], [-9.42, 1.98, 15.071], [-7.053, 4.65, 15.084], [-9.421, 4.69, 15.086], [-8.239, 3.325, 16.825], [-5.873, 0.767, 16.863], [-3.524, 3.294, 16.824], [-1.172, 0.776, 16.89], [-1.164, 3.312, 16.823], [-8.235, 0.788, 16.89], [-5.881, 3.308, 16.827], [-3.529, 0.754, 16.86], [-9.422, 4.587, 18.642], [-7.054, 2.067, 18.65], [-4.7, 4.576, 18.638], [-2.35, 2.036, 18.649], [-9.422, 2.055, 18.654], [-7.059, 4.604, 18.647], [-4.7, 2.042, 18.655], [-2.345, 4.563, 18.644], [-8.237, 3.341, 20.436], [-5.873, 0.794, 20.442], [-3.524, 3.3, 20.447], [-1.173, 0.73, 20.44], [-1.167, 3.287, 20.443], [-8.242, 0.786, 20.438], [-5.879, 3.354, 20.44], [-3.521, 0.738, 20.445], [-9.43, 4.574, 22.225], [-7.049, 2.109, 22.214], [-4.697, 4.622, 22.256], [-2.35, 1.949, 22.247], [-9.428, 2.034, 22.211], [-7.056, 4.655, 22.234], [-4.69, 2.087, 22.234], [-2.352, 4.481, 22.266], [-8.236, 3.352, 23.979], [-5.864, 0.935, 24.021], [-3.533, 3.218, 24.11], [-1.174, 0.641, 24.017], [-1.166, 3.154, 24.058], [-8.237, 0.847, 23.976], [-5.885, 3.439, 24.045], [-3.523, 0.704, 24.054]]}}], "notes_on_the_results": {"notes": ["the learned potential has no spin; in r²SCAN the moments were started parallel, and some may have turned over; no other start was tried, though another order may lie lower, and the real crystal may be antiferromagnetic or nonmagnetic"]}, "run_times": ["structure search with the learned potential PET-MAD (185 atoms): 715 s on 16 vCPUs (AMD EPYC).", "r²SCAN relaxation in our DFT code (185 atoms): 789 s on 16 vCPUs (Intel Xeon).", "r²SCAN single point in our DFT code (185 atoms): 9,239 s on 60 vCPUs (Intel Xeon).", "r²SCAN relaxation of the bulk contact, strained and unstrained, in our DFT code (4 atoms): 43 s on 4 vCPUs (AMD EPYC)."]}